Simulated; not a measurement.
{"formula": "RbHS2O7", "space_group": "P2_1/c", "property": "electric field gradients and quadrupole couplings", "method": {"name": "r²SCAN", "program": "dft", "known_error": "In our tests on 74 crystals, 83 quadrupole couplings of various elements lay typically 10% from the measured ones, and within 25% four times in five, though small ones can be far off."}, "notes": ["The gradients are for atoms at rest. Vzz is the tensor's principal value of largest size. A coupling is the size of eQVzz/h, for the isotope's tabulated quadrupole moment Q (Stone, IAEA, INDC(NDS)-0833, 2021). A site's number counts its element's sites in the structure's order.", "Our tests had no ²H. Where water or a CH₃, NH₃ or NH₄ group turns, a measured coupling is an average, and can be far smaller.", "The remaining notes are on the crystal's structure and ground state.", "The gap in r²SCAN is typically 20 to 30% too narrow, by our tests."], "values": {"sites": {"Rb": {"Vzz_1e21_V_per_m2": -2.24, "asymmetry": 0.28, "Vzz_axis": "towards a neighbouring O", "isotope": "87Rb", "quadrupole_coupling_size_MHz": 7.23, "highest_NQR_line_MHz": 3.66}, "H": {"Vzz_1e21_V_per_m2": 2.23, "asymmetry": 0.18, "isotope": "2H", "quadrupole_coupling_size_MHz": 0.154, "highest_NQR_line_MHz": 0.123}, "S1": {"Vzz_1e21_V_per_m2": 9.03, "asymmetry": 0.17, "isotope": "33S", "quadrupole_coupling_size_MHz": 15.2, "highest_NQR_line_MHz": 7.61}, "S2": {"Vzz_1e21_V_per_m2": -7.23, "asymmetry": 0.76, "isotope": "33S", "quadrupole_coupling_size_MHz": 12.1, "highest_NQR_line_MHz": 6.62}, "O1": {"Vzz_1e21_V_per_m2": 12.7, "asymmetry": 0.28, "isotope": "17O", "quadrupole_coupling_size_MHz": 7.87, "highest_NQR_line_MHz": 2.32}, "O2": {"Vzz_1e21_V_per_m2": 12.6, "asymmetry": 0.25, "isotope": "17O", "quadrupole_coupling_size_MHz": 7.78, "highest_NQR_line_MHz": 2.3}, "O3": {"Vzz_1e21_V_per_m2": 13.3, "asymmetry": 0.23, "isotope": "17O", "quadrupole_coupling_size_MHz": 8.23, "highest_NQR_line_MHz": 2.44}, "O4": {"Vzz_1e21_V_per_m2": 12.3, "asymmetry": 0.08, "isotope": "17O", "quadrupole_coupling_size_MHz": 7.63, "highest_NQR_line_MHz": 2.28}, "O5": {"Vzz_1e21_V_per_m2": 16.4, "asymmetry": 0.77, "isotope": "17O", "quadrupole_coupling_size_MHz": 10.1, "highest_NQR_line_MHz": 2.79}, "O6": {"Vzz_1e21_V_per_m2": 12.2, "asymmetry": 0.11, "isotope": "17O", "quadrupole_coupling_size_MHz": 7.52, "highest_NQR_line_MHz": 2.25}, "O7": {"Vzz_1e21_V_per_m2": 14.8, "asymmetry": 0.77, "isotope": "17O", "quadrupole_coupling_size_MHz": 9.19, "highest_NQR_line_MHz": 2.52}}}, "structure": {"cell": {"a": 7.316, "b": 10.857, "c": 8.614, "beta": 106.52}, "sites": [["Rb", "4e", 0.1563, 0.1997, 0.0336], ["H", "4e", 0.393, 0.5522, 0.2067], ["S", "4e", 0.1795, 0.5568, 0.8912], ["S", "4e", 0.4163, 0.5947, 0.679], ["O", "4e", 0.0205, 0.6253, 0.7928], ["O", "4e", 0.1877, 0.0718, 0.3543], ["O", "4e", 0.2258, 0.5878, 0.0619], ["O", "4e", 0.2424, 0.5925, 0.5509], ["O", "4e", 0.3747, 0.6197, 0.8479], ["O", "4e", 0.4377, 0.1815, 0.823], ["O", "4e", 0.4935, 0.0383, 0.1941]], "relaxed_in": "r²SCAN", "starting_structure": "a calculated one from the Materials Project"}, "ground_state": {"method": "r²SCAN", "program": "dft", "energy_above_hull_meV_per_atom": 0, "magnetic_order": "none"}, "run_times": {"this_property": ["r²SCAN single point with electric field gradients (44 atoms, 60 k-points): 18 s on 16 vCPUs (AMD EPYC)."]}}